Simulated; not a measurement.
{"property": "capture of carriers at a defect's level", "host": "β-Ga₂O₃", "formula": "Ga2O3", "space_group": "C2/m", "defect": "a vacancy of O next to an interstitial H", "symbol": "v_O–H_i", "level": "(+3/+2)", "lies_on": "site 1 of O's 3 kinds (3 Ga at a mean 1.91 Å in the crystal)", "method": "Every value is calculated by DFT, and not measured, in our plane-wave PAW DFT code. Each is under its method's name: the screened hybrid HSE06; DD-r²SCAN, which is r²SCAN with a share of 1/ε∞ = 0.265 of unscreened exact exchange; the middle-range hybrid HISS; or plain r²SCAN, whose gap is too narrow. The cell has 170 sites, on r²SCAN's lattice, with one mean-value k-point and smooth cutoffs centred on 510 eV (HSE06 and HISS) and 540 eV (DD-r²SCAN and r²SCAN). Each charge's start came from a search of many sites, shapes and spins in r²SCAN and HSE06, on an earlier build. HSE06 relaxed those starts. To find two states that a downhill path joins, one charge's structure is then given the other charge and relaxed. Each method relaxed both states at those spins, and followed each along the line through the minima, with closed shells kept unpolarised. Lower electronic states were searched for at both minima's structures, and not at the other points. The points take a looser SCF tolerance than the default, which moved a test's energy by under 0.2 meV. Where the carrier leaves its orbital on the defect, the difference of the two curves is extended as a straight line. Levels have Kumagai and Oba's correction (Phys. Rev. B 89, 195205), and count from that method's own band edges. The ions beyond the cell are added, as a second vibration that a point charge displaces, to the relaxation energies, Huang–Rhys factors, light, barriers and cross-sections. Cross-sections follow Alkauskas, Yan and Van de Walle (Phys. Rev. B 90, 075202), on each method's anharmonic curves. All take HSE06's electron–phonon coupling with the bands within 26 meV of the edge, uncorrected for the cell's charge, and a point charge's Sommerfeld factor at HSE06's harmonic mean mass. That analysis is by our own code. There is no spin–orbit coupling, dispersion term, vibrational entropy or narrowing of the gap by vibrations.", "lab_check": {"result": "This kind missed most of the marks that were set before it was compared with measurements. Only its levels passed. The figures are HSE06's, mostly for Si, Ge and GaN, and no gate oxide or silicon nitride was checked.", "levels": "Passed in HSE06 and DD-r²SCAN, and missed in the other two. 55 of 57 were found, and missed by 0.13 eV on average (10% of the gap), and by up to 0.67. DD-r²SCAN's missed by 0.13, HISS's by 0.18 and r²SCAN's by 0.28. Differences within a host missed by 0.14 eV, which is 90% of their mean size, though those over 0.2 eV had the right sign in 93% of pairs. The only three in oxides (Ga₂O₃ and ZnO) were all about 0.4 eV too shallow (34 to 71% of their depth). HSE06's gaps of GaN and AlN are 8% too narrow, and the other hybrids' 5 to 16% too wide. Oxides' gaps may be further off.", "relaxation_energies": "Missed. 20 were too large by 0.17 eV on average (53% of the measured mean), as an offset and not a factor, and the other hybrids' were larger still. In GaN about 0.07 eV of that comes from how the measured ones are defined. Changes within a host were good to 28%, and those over 0.1 eV had the right sign in 96% of pairs. Ten phonon energies were 37% too low, largely as they leave out the ions beyond the cell.", "light": "Missed. All 16 energies were too low, by 0.45 eV on average (17%; DD-r²SCAN's missed by 12% and HISS's by 11%) and by up to 1.3 in ZnO, though changes over 0.2 eV within a host all had the right sign. Ten widths in GaN were within 11% on average, but their order was unreliable.", "cross_sections": "Missed badly. 30 of 44 got a value. The 16 that release under three times their relaxation energy were off by a median factor of 10, and by up to 10⁵. The other 14 were off by a median factor of about 6,000, and by up to 10¹⁰ or more, nearly all too low, as were all 7 at attractive centres.", "barriers": "Missed. The cross-sections' own had a value for only 11, which missed by 0.02 eV on average, or as much as their size. Of the 16 classical barriers on the curves, 8 were under 0.1 eV, and the rest were 0.12 to 2.3 eV. So a high barrier or a small cross-section here doesn't show that the real capture is slow."}, "known_error": "A random sample, of 69 levels of 25 defects, was repeated in HSE06 in a cell about twice as large, at one k-point. In gaps over 2 eV the levels moved by 0.3% of the gap on average, the relaxation energies by 1.5% of their mean and the barriers by 5% of theirs. In narrower gaps those were 1.3%, 7% and 27%, the last mostly in a few cases. Cross-sections typically moved under twofold, but at worst by over 10⁵ (in Ge). By the later, fuller set of those repeats, about one in nine distances between the minima, and one in seven Huang–Rhys factors, moved by 10% or more. Searching 26 crossings in all coordinates changed their barriers by about 20% of their mean, and lowered 5 by over 0.1 eV. In a small cell, VASP's HSE06 repeated 172 sums of the two relaxation energies to 0.3% of their mean in the wider gaps, and to 0.5% in the narrower. In one more it ended in another electronic state, and was 55% higher. A barrier that rests on an extended curve is rough. Searching 61 defects again, with three times the random moves, found a lower state at 7 of their 183 stable charges (4%).", "definitions": "Q is the mass-weighted distance along the straight line from the higher charge's minimum (x = 0) to the lower's (x = 1). A charge's relaxation energy is its energy at the other's structure above its own minimum. Its phonon energy is from the cell's curvature along Q about that minimum, and its Huang–Rhys factor counts the phonons in its relaxation. A barrier on the curves is the least classical energy at which the two states meet, with the carrier at its band's edge. Tunnelling or a crossing off the line can make a real activation energy far lower, and a repulsive centre's field adds to it. Marcus's is (released − λ)²/4λ, for the mean relaxation energy λ, where the two are within twofold. A capture is inverted if it releases more than the final charge's relaxation energy. Light's energies are vertical ones, between the level and that band's edge. They're given where they lie in the gap and both charges keep the carrier on the defect, and don't show that it glows. A width is at half height, for a Gaussian. It takes one vibration along the line for all those in the cell, and so is narrower than they would give wherever soft and stiff ones both take part. A cross-section is for direct capture by many phonons alone, into one final structure, and is the coefficient over √(3kT/m), with the density-of-states mass. It leaves out capture through excited or hydrogen-like states, other vibrations, Auger capture and light, so a real one can be far larger. The carrier is taken to be in its band, though many oxides trap holes by themselves. A host's atom between the sites, with an empty site beside it, has sometimes just swung aside by about 1 Å, with its bonds whole. A small v is a vacancy.", "notes_with_values_in_HSE06_unless_they_name_another_method": ["In this host HSE06 traps a hole with no defect, about 0.24 eV from its band's edge. So a defect binds one only by as much as its level is deeper than that.", "Some of these results are doubtful; see the notes after them."], "band_gap_eV": {"HSE06": 4.21, "DD-r²SCAN": 5.54, "HISS": 5.39, "r²SCAN": 3.02}, "level_above_valence_band_eV": {"HSE06": 2.29, "DD-r²SCAN": 2.98, "HISS": 3.02, "r²SCAN": 1.31}, "distance_between_the_minima_u½Å": {"HSE06": 7.19, "DD-r²SCAN": 6.99, "HISS": 6.79, "r²SCAN": 6.97}, "longest_move_of_an_atom_Å": {"HSE06": 0.76, "DD-r²SCAN": 0.74, "HISS": 0.71, "r²SCAN": 0.74}, "part_of_each_relaxation_energy_from_ions_beyond_the_cell_eV": 0.3, "states": [{"charge": 3, "net_spin_μB": 0, "structure_in_HSE06": "One H lies between the sites, with 1 O at 1.00 Å. A 3-fold site of O is empty, 4.24 Å from the H.", "relaxation_energy_eV": {"HSE06": 1.83, "DD-r²SCAN": 1.96, "HISS": 2.05, "r²SCAN": 1.61}, "phonon_energy_meV": {"HSE06": 24, "DD-r²SCAN": 27, "HISS": 29, "r²SCAN": 24}, "Huang_Rhys_factor": {"HSE06": 66.0, "DD-r²SCAN": 66.0, "HISS": 64.0, "r²SCAN": 59.0}}, {"charge": 2, "net_spin_μB": 1, "structure_in_HSE06": "One H lies between the sites, with 1 O at 1.05 Å. A 3-fold site of O is empty, 3.77 Å from the H.", "relaxation_is_a_rough_one_from_an_extended_curve_in": "HSE06, DD-r²SCAN, HISS and r²SCAN", "relaxation_energy_eV": {"HSE06": 1.92, "DD-r²SCAN": 1.95, "HISS": 2.0, "r²SCAN": 1.77}, "phonon_energy_meV": {"HSE06": 29, "DD-r²SCAN": 31, "HISS": 33, "r²SCAN": 28}, "Huang_Rhys_factor": {"HSE06": 60.0, "DD-r²SCAN": 57.0, "HISS": 55.0, "r²SCAN": 56.0}}], "electron_capture": {"reaction": "v_O–H_i(+3) + e⁻ → v_O–H_i(+2)", "centre": "attractive", "energy_released_eV": {"HSE06": 1.92, "DD-r²SCAN": 2.56, "HISS": 2.37, "r²SCAN": 1.72}, "barrier_rests_on_an_extended_curve_in": "HSE06, DD-r²SCAN, HISS and r²SCAN", "barrier_on_the_curves_eV": {"HSE06": 0.0, "HISS": 0.05, "r²SCAN": 0.0}, "Marcus's_barrier_eV": {"HSE06": 0.0, "DD-r²SCAN": 0.05, "HISS": 0.01, "r²SCAN": 0.0}, "absorbed_light_that_frees_the_carrier_eV": {"HSE06": 3.75, "DD-r²SCAN": 4.53, "HISS": 4.41}, "doubts_on_the_cross_section": "A value over 1.6e-13 cm² passes what s-wave scattering allows at 300 K, so it only shows that the capture is very fast.", "direct_multiphonon_cross_section_at_300_K_cm²": {"HSE06": 1.5e-11, "DD-r²SCAN": 3.7e-13, "HISS": 3.3e-12, "r²SCAN": 1.4e-11}, "its_range_among_the_hybrids_in_decades": 1.6, "in_HSE06": {"coupling_eV_per_u½Å": 0.097, "coupling_taken_at": "v_O–H_i(+2)", "Sommerfeld_factor_at_300_K": 23.0, "coefficient_at_300_K_cm³_per_s": 0.00033, "cross_section_cm²": {"150 K": 3.3e-11, "450 K": 8.5e-12}, "its_activation_energy_near_300_K_eV": -0.03}}, "hole_capture": {"reaction": "v_O–H_i(+2) + h⁺ → v_O–H_i(+3)", "centre": "repulsive", "energy_released_eV": {"HSE06": 2.29, "DD-r²SCAN": 2.98, "HISS": 3.02, "r²SCAN": 1.31}, "barrier_on_the_curves_eV": {"HSE06": 0.08, "r²SCAN": 0.03}, "Marcus's_barrier_eV": {"HSE06": 0.02, "DD-r²SCAN": 0.13, "HISS": 0.12, "r²SCAN": 0.02}, "emitted_light_eV": {"HSE06": 0.46, "DD-r²SCAN": 1.02, "HISS": 0.98}, "its_width_at_0_K_eV": {"DD-r²SCAN": 0.47, "HISS": 0.47}, "doubts_on_the_cross_section": "The coupling along the line is very weak, as it is where symmetry forbids it, so other vibrations, or a band just past the edge, may carry the capture. In HSE06, DD-r²SCAN, HISS and r²SCAN the curves cross close to the minimum at which the coupling was taken, where a coupling that is linear in the move vanishes, so the cross-section may be off tenfold or more, mostly by being too small. A point charge overstates the repulsion of so heavy or weakly screened a carrier.", "direct_multiphonon_cross_section_at_300_K_cm²": {"HSE06": "under 1e-24", "DD-r²SCAN": "under 1e-24", "HISS": "under 1e-24", "r²SCAN": "under 1e-24"}, "in_HSE06": {"coupling_eV_per_u½Å": 0.0015, "coupling_taken_at": "v_O–H_i(+2)", "Sommerfeld_factor_at_300_K": 2.8e-09}}, "agreement_between_methods": {"the_level_lies": {"in the gap's upper half": "HSE06, DD-r²SCAN and HISS", "in the gap's lower half": "r²SCAN"}, "the_lower_barrier_on_the_curves_is": {"the electron's": "HSE06, DD-r²SCAN and HISS", "neither, within 0.05 eV or both too high": "r²SCAN"}, "the_electron's_capture_is": {"inverted": "HSE06, DD-r²SCAN and HISS", "not inverted": "r²SCAN"}, "the_hole's_capture_is": {"inverted": "HSE06, DD-r²SCAN and HISS", "not inverted": "r²SCAN"}, "range_of_λ_among_the_hybrids_as_percent_of_its_mean": 8}, "atoms_in_HSE06": {"orbital_that_takes_the_carrier": "By Löwdin's projections at x = 0.43 and one k-point, which can make like atoms differ, it has 37% on Ga4 (mostly p), 7% on Ga1 (mostly p), 7% on Ga2 (mostly p) and 6% on O5 (mostly p), and 7% on the half of the atoms that is furthest from the defect.", "bonds_and_near_distances_that_change_most_Å_from_+3_to_+2": ["Ga4–Ga1 4.205 → 3.506", "Ga2–Ga4 4.107 → 3.434", "O2–H1 1.570 → 1.047", "O1–H1 1.003 → 1.425", "Ga6–O1 2.216 → 2.027", "Ga4–O2 1.801 → 1.960", "O5–Ga4 1.741 → 1.834", "Ga4–O4 1.770 → 1.861", "Ga2–Ga1 3.414 → 3.351"], "shortest_distances_between_a_vacancy's_neighbours_Å": ["Ga–Ga 3.41 → 3.35 (3.04 in the perfect crystal)", "Ga–Ga 4.11 → 3.43 (3.30 in the perfect crystal)", "Ga–Ga 4.20 → 3.51 (3.30 in the perfect crystal)"], "columns": "atom | place at x = 0, in Å from the defect's middle | move to x = 1, in Å | moments at x = 0 and 1, in μB | Bader charges likewise", "nearest_atoms": ["H1 | -0.59 0.82 -1.86 | 0.00 -0.13 0.47 | 0.00 0.00 | 0.62 0.64", "O1 | -0.41 0.74 -2.85 | 0.07 -0.04 0.05 | 0.00 0.00 | -1.32 -1.34", "O2 | -0.83 0.69 -0.32 | 0.06 0.01 -0.04 | 0.00 0.04 | -1.32 -1.33", "Ga1 | 0.15 0.88 3.26 | 0.02 -0.03 -0.05 | 0.00 0.06 | 2.01 1.98", "Ga2 | 0.17 -2.54 3.25 | 0.00 0.03 -0.06 | 0.00 0.06 | 2.01 1.98", "Ga3 | -1.42 2.34 -3.30 | 0.10 -0.10 0.05 | 0.00 0.00 | 1.98 1.98", "Ga4 | -0.08 -0.94 -0.52 | 0.33 0.05 0.69 | 0.00 0.47 | 1.92 1.39", "Ga5 | -1.43 -0.86 -3.31 | 0.12 0.01 0.07 | 0.00 0.00 | 1.97 1.98", "O3 | -2.64 2.21 -1.92 | 0.01 -0.01 -0.01 | 0.00 0.00 | -1.34 -1.34", "Ga6 | 1.80 0.71 -2.69 | -0.12 -0.02 0.04 | 0.00 0.00 | 2.04 2.05", "O4 | 1.50 -0.79 -1.33 | -0.03 -0.02 0.07 | 0.00 0.04 | -1.32 -1.33", "O5 | -0.89 -2.40 -0.05 | 0.06 0.08 -0.13 | 0.00 0.08 | -1.29 -1.31"]}, "curves_in_HSE06": {"columns": "x | Q in u½Å | the cell's energy in eV above its own minimum, of v_O–H_i(+3) | of v_O–H_i(+2). Brackets mark a point that the curve leaves out, as one charge's electrons are changing their state there or before it, and a dash one that wasn't obtained.", "points": ["-0.61 | -4.37 | 2.658 | (4.222)", "-0.48 | -3.47 | 1.450 | (3.011)", "-0.35 | -2.50 | 0.642 | (2.193)", "-0.23 | -1.63 | 0.237 | (1.764)", "0.00 | 0.00 | 0.000 | (1.390)", "0.14 | 1.03 | 0.061 | (1.242)", "0.29 | 2.06 | 0.207 | 1.061", "0.43 | 3.08 | 0.399 | 0.826", "0.57 | 4.11 | 0.616 | 0.559", "0.71 | 5.14 | 0.861 | 0.295", "0.86 | 6.17 | 1.152 | 0.087", "1.00 | 7.19 | 1.531 | 0.000", "1.19 | 8.55 | 2.288 | 0.221", "1.30 | 9.36 | 2.972 | 0.640", "1.42 | 10.24 | 4.020 | 1.448", "1.54 | 11.05 | 5.408 | 2.658"]}, "host_crystal": {"primitive_cell_Å": ["0.0000 3.0398 0.0000", "-1.3888 0.0000 5.6410", "6.1283 -1.5199 0.0022"], "supercell_matrix": [[-2, -2, -1], [-4, 1, 0], [1, -1, -2]], "nearest_image_Å": 12.6, "means_over_directions_in_r²SCAN": {"optical_permittivity": 3.78, "static_permittivity": 11.0, "mean_longitudinal_optical_phonon_meV": 80}, "masses_of_one_band_and_valley_in_HSE06": {"electron": {"density_of_states": 0.27, "harmonic_mean": 0.27}, "hole": {"density_of_states": 3.7, "harmonic_mean": 3.6}}}, "notes_on_the_results": {"notes_with_values_in_HSE06_unless_they_name_another_method": ["This v_O–H_i(+3) lies 0.76 eV above the lowest that was found at that charge, which lies on site 2 of O's 3 kinds (4 Ga at a mean 2.01 Å in the crystal). The level between the two charges' lowest states, which needs a change of site, is at 3.05 eV from the valence band's edge.", "In v_O–H_i(+3) the parts have moved apart.", "v_O–H_i(+2) is never the lowest charge (a negative U), by at least 0.77 eV: +3 and +1 are equal at 2.27 eV from the valence band's edge, though their lowest states and its own aren't all on one kind of site.", "In the search for starts this pair at +3 and +2 lay above its separated parts at every Fermi level, so there it isn't bound, and would last only while they can't move.", "In HSE06, DD-r²SCAN, HISS and r²SCAN an atom moves by over 0.6 Å, so one straight vibration describes the change only roughly."]}, "run_times": ["HSE06 relaxation and search for lower electronic states in our DFT code, 4 runs (170 atoms): 23 to 31 s each on one H200.", "HSE06 in our DFT code: both charges' relaxations, the points of both curves, and the searches for lower electronic states (170 atoms): 197 s on one H200.", "HSE06 relaxation of the perfect supercell, and band edges in the primitive cell, in our DFT code (170 atoms): 19 s on one H200.", "HSE06 electron–phonon couplings with the band edges in our DFT code (170 atoms): 149 s on one H200.", "DD-r²SCAN in our DFT code: both charges' relaxations, the points of both curves, and the searches for lower electronic states (170 atoms): 250 s on one H200.", "DD-r²SCAN relaxation of the perfect supercell, and band edges in the primitive cell, in our DFT code (170 atoms): 17 s on one H200.", "HISS in our DFT code: both charges' relaxations, the points of both curves, and the searches for lower electronic states (170 atoms): 254 s on one H200.", "HISS relaxation of the perfect supercell, and band edges in the primitive cell, in our DFT code (170 atoms): 51 s on one H200.", "r²SCAN in our DFT code: both charges' relaxations, the points of both curves, and the searches for lower electronic states (170 atoms): 759 s on 32 vCPUs (AMD EPYC).", "r²SCAN relaxation of the perfect supercell, and band edges in the primitive cell, in our DFT code (170 atoms): 20 s on 32 vCPUs (AMD EPYC)."]}